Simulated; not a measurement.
{"formula": "BeAl2O4", "space_group": "Pnma", "property": "the electronic and static permittivities, Born charges and optical vibrations at Γ", "method": {"name": "the dielectric response, starting from the crystal as relaxed in r²SCAN0", "program": "our DFT code", "run_in": "r²SCAN0", "as_run": ["Our DFT code calculated the response to a field and the vibrations at Γ by perturbation theory in r²SCAN0, for the relaxed crystal. The force constants come from a coarser k-mesh than usual, and are corrected by the change that r²SCAN shows between the two."], "by_quantity": ["birefringence: r²SCAN0, of the electrons alone, at long wavelengths; in size", "refractive index: r²SCAN0, of the electrons alone, at long wavelengths"], "in_general": "Perturbation theory gives the electronic permittivity and, except in most magnets, the Born charges. Where it can't take the ground state's functional, another stands in. Harmonic vibrations give the ions' part. Against measurements, r²SCAN's electronic permittivity was typically 5% off (HSE06's 2%), at worst 31% high or 66% low, and the top frequency 3%. Across 120 crystals, r²SCAN's static permittivity was typically 4% off below 20, and 21% above. Our DFT code gives the electrons' response and force constants. A repeat uses VASP. Our own scripts take slopes where runs give only forces or Berry phases, impose symmetry and sum rules, find the modes, and apply Gonze and Lee's formulas."}, "notes": ["Our DFT code calculated the response to a field and the vibrations at Γ by perturbation theory in r²SCAN0, for the relaxed crystal. The force constants come from a coarser k-mesh than usual, and are corrected by the change that r²SCAN shows between the two."], "values": {"electronic_permittivity": 2.87, "static_permittivity": 8.5, "refractive_index": 1.693, "birefringence": 0.005, "lowest_optical_vibration_at_Γ_in_cm⁻¹": 167, "highest_vibration_at_Γ_without_the_longitudinal_shift_in_cm⁻¹": 999, "highest_vibration_at_Γ_with_the_longitudinal_shift_in_cm⁻¹": 1131}, "structure": {"cell": {"a": 9.338, "b": 5.436, "c": 4.395}, "sites": [["Be", "4c", 0.0926, 0.25, 0.4326], ["Al", "4a", 0, 0, 0], ["Al", "4c", 0.2725, 0.25, 0.9948], ["O", "4c", 0.0902, 0.25, 0.7868], ["O", "4c", 0.4332, 0.25, 0.2412], ["O", "8d", 0.1633, 0.0156, 0.2564]], "relaxed_in": "r²SCAN0", "starting_structure": "a measured one from the Crystallography Open Database"}, "notes_on_the_results": {"notes": ["Electronic permittivity ε∞, with the ions held: 2.86 along a, 2.88 along b and 2.86 along c, with a mean of 2.87. Well below the gap and above the vibrations, the mean gives a refractive index of 1.693, and the birefringence is 0.005.", "Born charges in e, as means over directions: Be +1.78 (principal values +1.64, +1.72 and +1.98), Al1 +2.86, Al2 +3.06, O1 −1.92 (principal values −2.18, −1.79 and −1.79), O2 −1.92 (principal values −2.21, −1.81 and −1.76), O3 −1.92 (principal values −2.21, −1.82 and −1.74).", "Static permittivity, with the ions free and the cell held: 8.86 along a, 8.62 along b and 7.88 along c, with a mean of 8.46. Of the 5.59 that the ions add to the mean, 0.84 comes from the vibration at 511 cm⁻¹ (kinetic energy 65% Al, 24% O and 11% Be), 0.66 from that at 539 cm⁻¹ (66% O and 32% Al) and 0.57 from that at 442 cm⁻¹ (56% Al, 28% O and 16% Be). The lowest vibration that adds 0.1 or more is at 367 cm⁻¹ (75% Al and 19% O), and adds 0.29. The polar vibrations' mean frequency, weighted by what each adds and taken over inverse squares, is 500 cm⁻¹.", "Optical vibrations at Γ, without the longitudinal shift, run from 167 to 999 cm⁻¹, and number 81. The lowest one's kinetic energy is 48% Al and 44% O, and the highest one's 78% Be and 17% O. With the field that a long polar wave brings, the highest frequency in any direction is 1131 cm⁻¹, and that vibration's kinetic energy is 59% Be and 34% O."]}, "run_times": {"this_calculation": ["Our DFT code, r²SCAN0 DFPT Γ-point phonons with their ground state (28 atoms, 18 k-points): 15 min on 16 vCPUs (AMD EPYC).", "Our DFT code, r²SCAN DFPT Γ-point phonons with their ground state, 2 runs (28 atoms): 2.5 min (18 k-points) and 6.2 min (48 k-points) on 16 vCPUs (Intel Xeon).", "Our DFT code, r²SCAN0 single point (28 atoms, 12 k-points): 67 s on 16 vCPUs (Intel Xeon).", "Our DFT code, r²SCAN0 DFPT permittivity and Born charges with their ground state (28 atoms, 12 k-points): 5.8 min on 16 vCPUs (Intel Xeon).", "Together these used 8.2 vCPU-hours."]}}